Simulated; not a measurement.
{"material": "amorphous B₀.₇Dy₀.₃O₁.₅ on 4H-SiC", "family": "amorphous insulators on GaN and silicon carbide", "design": {"channel": "4H-SiC", "host": "B", "guest": "Dy", "share": 0.3, "nitrogen": 0}, "what": "one cell of amorphous B₀.₇Dy₀.₃O₁.₅", "formula": "Dy15B35O75", "method": "Quenched from the melt with the learned potential PET-MAD, which also gave the vibrations, and relaxed with its cell in r²SCAN (our DFT code). The gap with vibrations is from one snapshot, so its difference from the gap at rest is noisy. A gap is at Γ. It passes over one filled level for every 20 anions, and up to as many empty ones that are spread over fewer than ten atoms. The optical permittivity is from r²SCAN in VASP.", "check_against_measurements": {"summary": "Barriers for holes were compared with 18 photoemission values from three groups, mostly of simple oxides on GaN. A change of insulator within one group's values was 0.63 eV off, against 1.03 eV for predicting no change, but among the metal oxides alone it was hardly better than predicting no change. Barriers for electrons failed the same check (1.6 eV off, no better than no change), and oxynitrides, the interface's own dipole and the other properties are unchecked.", "properties": {"barrier for holes": {"bar": "missed, with an error in a change of 0.63 eV, where 0.5 was allowed and predicting no change gives 1.03", "least_change_taken_as_resolved": "0.65 eV"}}, "failed": {"barrier for electrons": "an error in a change of 1.63 eV, against a bar of 0.50 and 1.60 for predicting no change"}}, "known_limit": "Against 12 measured cases on GaN and SiC, ten of this method's conduction edges were within about 0.8 eV, as often high as low. MgO's was about 3 eV too low, and that of an oxide of Al and Ti 1.5 eV too high. So a change in the barrier for electrons between insulators was no better than predicting none. Where our DFT code holds a lanthanide's 4f shell in the core, it uses pslibrary's PAW files with an added f projector. That projector was set by agreement with VASP, so a repeat in VASP isn't wholly independent.", "caveats": ["The learned potential treated Dy as Y. DFT has Dy with its 4f shell in the core, so the edges leave out any 4f levels.", "By our own rule, a cell is partly crystallised if its cations' strongest Bragg peak is over half a perfect crystal's. Glassy ones have 0.15 to 0.4 of it, and some lie between.", "The hybrid's gaps of these glasses can miss those of real films by about 2 eV either way. Silica's is 9.9 eV against a measured 8.9 (Afanas'ev and Stesmans, 2000), and MgO's barriers on GaN are 2.3 eV for holes and 0.1 for electrons, against a measured 1.2 and 2.8 (Supardan and colleagues, 2019)."], "quench_ps": 14.4, "partly_crystallised": false, "density_g_cm3": 4.299, "optical_permittivity_zz": 2.675, "gap_ev": {"r2scan": 5.179, "hse06": 6.329, "dielectric_dependent_pbe0": 8.301, "dielectric_dependent_pbe0_with_vibrations": 7.899}, "cations": {"B": {"anions_around": 3.057, "median_bond_angstrom": 1.378}, "Dy": {"anions_around": 7.133, "median_bond_angstrom": 2.326}}, "largest_force_left_ev_angstrom": 0.241, "structure_from_learned_potential": {"lattice_angstrom": [[11.828, 0.0, 0.0], [0.0, 11.828, 0.0], [0.0, 0.0, 11.828]], "sites_fractional": [["B", 0.212, 0.7599, 0.0735], ["O", 0.2494, 0.2963, 0.5724], ["O", 0.4249, 0.1967, 0.5446], ["O", 0.0581, 0.2593, 0.5093], ["B", 0.7668, 0.5202, 0.378], ["O", 0.1012, 0.8313, 0.4204], ["O", 0.0228, 0.27, 0.9602], ["B", 0.0224, 0.831, 0.3402], ["O", 0.6383, 0.9121, 0.781], ["Dy", 0.2445, 0.8842, 0.8375], ["B", 0.7827, 0.9088, 0.1254], ["O", 0.1084, 0.6935, 0.0696], ["O", 0.6487, 0.1307, 0.1818], ["B", 0.6509, 0.0345, 0.2396], ["O", 0.0616, 0.869, 0.8497], ["Dy", 0.1911, 0.0074, 0.3479], ["O", 0.8096, 0.0962, 0.8849], ["O", 0.9356, 0.9924, 0.4786], ["O", 0.2094, 0.5474, 0.722], ["O", 0.16, 0.1236, 0.171], ["O", 0.0609, 0.1633, 0.3329], ["B", 0.1566, 0.3249, 0.4979], ["O", 0.8106, 0.9558, 0.6268], ["Dy", 0.4586, 0.9982, 0.4561], ["O", 0.1925, 0.748, 0.6946], ["B", 0.5921, 0.8676, 0.0434], ["O", 0.3485, 0.1833, 0.1383], ["O", 0.2814, 0.6144, 0.4277], ["Dy", 0.2917, 0.4616, 0.2967], ["O", 0.0527, 0.9024, 0.2457], ["B", 0.3032, 0.1125, 0.8103], ["B", 0.0063, 0.24, 0.4018], ["O", 0.5876, 0.9961, 0.3273], ["B", 0.9236, 0.96, 0.5861], ["B", 0.8187, 0.1983, 0.9263], ["O", 0.451, 0.5852, 0.3318], ["Dy", 0.7155, 0.081, 0.7288], ["B", 0.0593, 0.5282, 0.7406], ["O", 0.7388, 0.4473, 0.2852], ["O", 0.9116, 0.2954, 0.3789], ["B", 0.31, 0.201, 0.551], ["B", 0.1358, 0.2863, 0.9339], ["B", 0.3952, 0.4696, 0.0154], ["O", 0.3216, 0.9282, 0.634], ["O", 0.8955, 0.7975, 0.7744], ["B", 0.3985, 0.6069, 0.8599], ["O", 0.6627, 0.4863, 0.919], ["B", 0.5776, 0.9702, 0.8614], ["O", 0.8983, 0.887, 0.1133], ["B", 0.6967, 0.4853, 0.1793], ["O", 0.4376, 0.7098, 0.497], ["O", 0.3933, 0.4686, 0.1286], ["O", 0.4132, 0.5857, 0.9737], ["O", 0.3257, 0.0466, 0.8998], ["Dy", 0.477, 0.6473, 0.1561], ["O", 0.0075, 0.9285, 0.6622], ["B", 0.6582, 0.1741, 0.4797], ["O", 0.2416, 0.8473, 0.0163], ["B", 0.3943, 0.6334, 0.4173], ["O", 0.5624, 0.0838, 0.8459], ["O", 0.8508, 0.2194, 0.0417], ["O", 0.2696, 0.691, 0.1535], ["B", 0.5457, 0.7421, 0.5359], ["O", 0.0161, 0.4687, 0.6594], ["B", 0.3617, 0.1936, 0.2625], ["O", 0.2207, 0.0688, 0.7331], ["B", 0.9619, 0.2508, 0.0534], ["B", 0.2361, 0.1795, 0.1033], ["O", 0.6403, 0.5774, 0.1598], ["O", 0.4831, 0.3702, 0.6356], ["O", 0.1513, 0.5216, 0.1882], ["O", 0.605, 0.6648, 0.5962], ["O", 0.2163, 0.2323, 0.004], ["O", 0.7708, 0.4177, 0.7096], ["O", 0.6043, 0.2755, 0.5052], ["O", 0.3589, 0.2094, 0.789], ["O", 0.7114, 0.8796, 0.0424], ["O", 0.9242, 0.7749, 0.331], ["O", 0.318, 0.6888, 0.83], ["O", 0.8133, 0.6189, 0.9702], ["O", 0.9642, 0.0661, 0.1771], ["Dy", 0.959, 0.7146, 0.9356], ["B", 0.66, 0.3938, 0.9922], ["O", 0.3842, 0.386, 0.9394], ["Dy", 0.4519, 0.2015, 0.9602], ["Dy", 0.7318, 0.7836, 0.6821], ["Dy", 0.7494, 0.9576, 0.4405], ["O", 0.8209, 0.2318, 0.6751], ["O", 0.7148, 0.3983, 0.1008], ["O", 0.5799, 0.8513, 0.524], ["Dy", 0.2449, 0.7744, 0.5173], ["Dy", 0.8905, 0.3737, 0.5609], ["O", 0.3651, 0.295, 0.3081], ["O", 0.3563, 0.0946, 0.3201], ["O", 0.168, 0.3994, 0.4188], ["O", 0.0331, 0.5875, 0.8306], ["O", 0.9993, 0.2588, 0.1637], ["O", 0.7359, 0.1627, 0.3979], ["O", 0.444, 0.544, 0.7785], ["O", 0.8011, 0.7738, 0.4893], ["O", 0.6307, 0.0805, 0.5451], ["B", 0.9712, 0.9531, 0.1768], ["B", 0.1698, 0.6191, 0.1447], ["O", 0.6996, 0.6405, 0.8039], ["O", 0.166, 0.3439, 0.8446], ["Dy", 0.6111, 0.5089, 0.7], ["O", 0.2582, 0.094, 0.5354], ["B", 0.2367, 0.6567, 0.745], ["O", 0.7495, 0.9591, 0.2261], ["B", 0.8422, 0.721, 0.3979], ["B", 0.5047, 0.2862, 0.5638], ["B", 0.7977, 0.3153, 0.7538], ["B", 0.7303, 0.5851, 0.9027], ["O", 0.5341, 0.9174, 0.9554], ["O", 0.8027, 0.2986, 0.8677], ["O", 0.768, 0.4818, 0.4832], ["O", 0.8017, 0.6258, 0.3466], ["O", 0.5997, 0.302, 0.9704], ["B", 0.9871, 0.867, 0.7608], ["O", 0.5378, 0.8114, 0.1227], ["Dy", 0.3181, 0.3912, 0.756], ["O", 0.3179, 0.8968, 0.4052], ["B", 0.0442, 0.1552, 0.2091], ["B", 0.2656, 0.0253, 0.6345], ["Dy", 0.7816, 0.2537, 0.2321]]}, "structure_after_r2scan": {"lattice_angstrom": [[12.179, -0.369, -0.577], [-0.369, 11.634, -0.381], [-0.577, -0.381, 10.999]], "sites_fractional": [["B", 0.2188, 0.7444, 0.0955], ["O", 0.25, 0.2856, 0.5899], ["O", 0.4147, 0.1906, 0.5475], ["O", 0.0647, 0.2163, 0.4988], ["B", 0.8183, 0.5021, 0.3718], ["O", 0.0975, 0.832, 0.3708], ["O", 0.0557, 0.3595, 0.9783], ["B", 0.0007, 0.8397, 0.3026], ["O", 0.6267, 0.9111, 0.7845], ["Dy", 0.2628, 0.8751, 0.872], ["B", 0.7411, 0.9454, 0.1162], ["O", 0.124, 0.6695, 0.0493], ["O", 0.5961, 0.1492, 0.1658], ["B", 0.6211, 0.0608, 0.2342], ["O", 0.0821, 0.8482, 0.8616], ["Dy", 0.2101, 0.9613, 0.2563], ["O", 0.7835, 0.1715, 0.9603], ["O", 0.9035, 0.0521, 0.5314], ["O", 0.2177, 0.5388, 0.6895], ["O", 0.1682, 0.0939, 0.1151], ["O", 0.0959, 0.1193, 0.3053], ["B", 0.1369, 0.3248, 0.5286], ["O", 0.8001, 0.9801, 0.6775], ["Dy", 0.4471, 0.9988, 0.4555], ["O", 0.2044, 0.7471, 0.6895], ["B", 0.5405, 0.8523, 0.0379], ["O", 0.3391, 0.2085, 0.134], ["O", 0.2706, 0.6081, 0.443], ["Dy", 0.269, 0.4418, 0.3165], ["O", 0.015, 0.903, 0.1979], ["B", 0.3095, 0.103, 0.8334], ["B", 0.0307, 0.1819, 0.3777], ["O", 0.5773, 0.0091, 0.3239], ["B", 0.9051, 1.0, 0.6372], ["B", 0.8387, 0.2744, 0.9646], ["O", 0.4421, 0.5682, 0.3774], ["Dy", 0.6937, 0.107, 0.7762], ["B", 0.1065, 0.489, 0.691], ["O", 0.7612, 0.4341, 0.266], ["O", 0.9278, 0.211, 0.3363], ["B", 0.3013, 0.192, 0.5555], ["B", 0.1583, 0.337, 0.9414], ["B", 0.4002, 0.462, 0.036], ["O", 0.3434, 0.9271, 0.6203], ["O", 0.909, 0.7846, 0.7684], ["B", 0.3961, 0.6055, 0.878], ["O", 0.66, 0.497, 0.9104], ["B", 0.5528, 0.9463, 0.8598], ["O", 0.8414, 0.9187, 0.0854], ["B", 0.6845, 0.4667, 0.1729], ["O", 0.4243, 0.7219, 0.5306], ["O", 0.3773, 0.463, 0.1516], ["O", 0.4106, 0.5799, 0.9981], ["O", 0.3304, 0.0548, 0.9417], ["Dy", 0.4751, 0.6339, 0.2006], ["O", 0.9957, 0.9575, 0.7013], ["B", 0.647, 0.1946, 0.4915], ["O", 0.2424, 0.8523, 0.0746], ["B", 0.3824, 0.6275, 0.4516], ["O", 0.546, 0.0621, 0.8765], ["O", 0.9018, 0.3094, 0.0797], ["O", 0.2693, 0.672, 0.1767], ["B", 0.5387, 0.7528, 0.545], ["O", 0.0794, 0.3835, 0.6277], ["B", 0.3551, 0.1962, 0.2659], ["O", 0.2356, 0.0324, 0.7471], ["B", 0.0164, 0.3148, 0.077], ["B", 0.2373, 0.1762, 0.0693], ["O", 0.6263, 0.5573, 0.1757], ["O", 0.4687, 0.3857, 0.6178], ["O", 0.138, 0.5017, 0.1812], ["O", 0.6045, 0.6724, 0.5913], ["O", 0.202, 0.233, 0.9706], ["O", 0.7546, 0.4285, 0.6966], ["O", 0.5795, 0.2841, 0.4896], ["O", 0.3659, 0.1962, 0.8024], ["O", 0.6493, 0.9004, 0.0488], ["O", 0.8982, 0.8005, 0.3221], ["O", 0.3097, 0.6773, 0.8486], ["O", 0.8411, 0.6014, 0.9736], ["O", 0.9694, 0.0815, 0.1204], ["Dy", 0.9836, 0.6581, 0.8888], ["B", 0.6469, 0.3876, 0.9507], ["O", 0.4255, 0.3759, 0.9605], ["Dy", 0.4822, 0.1999, 0.9927], ["Dy", 0.7354, 0.795, 0.6929], ["Dy", 0.7339, 0.9791, 0.4596], ["O", 0.8102, 0.2371, 0.6979], ["O", 0.6714, 0.3748, 0.0783], ["O", 0.5771, 0.8601, 0.52], ["Dy", 0.2359, 0.782, 0.4968], ["Dy", 0.8976, 0.2822, 0.5331], ["O", 0.3627, 0.2904, 0.3396], ["O", 0.3551, 0.0858, 0.3002], ["O", 0.1543, 0.3829, 0.4297], ["O", 0.0358, 0.5478, 0.7512], ["O", 0.0792, 0.2639, 0.1632], ["O", 0.7338, 0.1922, 0.4216], ["O", 0.4444, 0.5536, 0.7887], ["O", 0.793, 0.7958, 0.4895], ["O", 0.6257, 0.102, 0.5622], ["B", 0.9417, 0.9703, 0.134], ["B", 0.1713, 0.5953, 0.1392], ["O", 0.7082, 0.6596, 0.8188], ["O", 0.2081, 0.4093, 0.874], ["Dy", 0.6034, 0.5173, 0.7008], ["O", 0.2519, 0.0804, 0.5384], ["B", 0.2408, 0.6521, 0.736], ["O", 0.7348, 0.0232, 0.2182], ["B", 0.8382, 0.7348, 0.4006], ["B", 0.4852, 0.2915, 0.5482], ["B", 0.7978, 0.3435, 0.7572], ["B", 0.7432, 0.5902, 0.9091], ["O", 0.4849, 0.8708, 0.9226], ["O", 0.8348, 0.3559, 0.8818], ["O", 0.8656, 0.443, 0.457], ["O", 0.8204, 0.62, 0.3666], ["O", 0.6067, 0.295, 0.8774], ["B", 0.996, 0.8668, 0.7771], ["O", 0.4975, 0.7977, 0.1237], ["Dy", 0.3419, 0.3789, 0.7628], ["O", 0.3247, 0.8734, 0.3693], ["B", 0.0738, 0.1417, 0.1741], ["B", 0.2771, 0.0126, 0.6348], ["Dy", 0.7834, 0.2348, 0.2098]]}, "run_times": ["r²SCAN and HSE06 on the channel's crystal in our DFT code (8 atoms): 8 s on 16 vCPUs (Intel Xeon).", "melt, quench and vibrations of the glass with PET-MAD, 6 runs (125 atoms): 1,876 to 4,051 s each on 4 vCPUs (AMD EPYC, Intel Xeon).", "r²SCAN relaxation of the glass in our DFT code, 6 runs (125 atoms): 214 to 1,326 s each on 16 vCPUs (AMD EPYC, Intel Xeon).", "levels of the glass in our DFT code, once with HSE06 and twice with dielectric-dependent PBE0, 6 runs (125 atoms): 291 to 507 s each on 16 vCPUs (AMD EPYC, Intel Xeon).", "melt and quench of the insulator on the channel with PET-MAD, 10 runs (290 atoms): 1,054 to 2,074 s each on 16 vCPUs (AMD EPYC, Intel Xeon).", "r²SCAN relaxation of the stack in our DFT code, 10 runs (386 atoms): 244 to 635 s each on 16 vCPUs (AMD EPYC, Intel Xeon)."]}